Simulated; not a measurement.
{"formula": "Ti2NbAs2", "space_group": "P4/mbm", "property": "relaxed structure and formation energy", "method": {"name": "r²SCAN", "program": "dft", "known_error": "On compounds other than oxides and halides in our tests, it missed measured formation enthalpies by 0.06 eV per atom and volumes by 1.6% on average. Its competing phases and elements may have used any of our builds. Put on one zero, their energies agreed within 0.13 meV per atom in nine of ten, but about one magnetic run in fifty ended in another state."}, "notes": ["A learned potential took the relaxation's first steps, and DFT finished it. No distortion of lower symmetry was looked for, except any that an order of spins or orbitals brings, so the crystal may be unstable against one.", "The hull is built from a list of measured and predicted phases of these elements, in the same method. Most of those were relaxed by a learned potential and then loosely by DFT, which in a few left the potential's cell as it was.", "In our tests the cohesive energies of 22 transition metals missed by 0.4 eV per atom on average, and a compound carries its elements' errors in proportion.", "The states at the Fermi level are averaged over about 0.1 eV.", "The formation energy is relative to ω-Ti (lower in r²SCAN than its usual form), bcc Nb and black As (not its usual form).", "Our list of phases has no other structure of this formula, so none was compared."], "structure": {"cell": {"a": 6.87, "c": 3.446}, "sites": [["Ti", "4g", 0.1515, 0.6515, 0], ["Nb", "2b", 0, 0, 0.5], ["As", "4h", 0.3536, 0.8536, 0.5]], "relaxed_in": "r²SCAN", "before_relaxation": {"source": "a calculated one from the Alexandria database", "space_group": "P4/mbm", "cell": {"a": 6.906, "c": 3.445}, "sites": [["Ti", "4g", 0.1523, 0.6523, 0], ["Nb", "2b", 0, 0, 0.5], ["As", "4h", 0.3544, 0.8544, 0.5]]}}, "values": {"formation_energy_eV_per_atom": -0.831, "energy_above_hull_meV_per_atom": 83, "cohesive_energy_eV_per_atom": 5.14, "band_gap_eV": 0.0, "states_at_fermi_level_per_eV_per_atom": 0.58, "unenhanced_sommerfeld_coefficient_mJ_per_K2_per_mol_of_atoms": 1.36, "density_g_per_cm3": 6.91, "volume_Å3_per_atom": 16.26, "magnetic_order": "none", "dimensions_of_bonding": 3, "is_polar": false, "nearest_neighbours_Å": {"Ti–As": 2.61, "Nb–As": 2.63}, "neighbours": {"Ti": "6 As (2 at 2.61 and 4 at 2.68 Å), 3 Ti (1 at 2.94 and 2 at 3.45 Å) and 4 Nb at 3.13 Å [distorted TiAs₆ trigonal prism]", "Nb": "4 As at 2.63 Å, 8 Ti at 3.13 Å and 2 Nb at 3.45 Å", "As": "6 Ti (2 at 2.61 and 4 at 2.68 Å), 2 Nb at 2.63 Å and 1 As at 2.84 Å"}, "lowest_mixture_of_other_formulas": [{"formula": "Ti3As2", "space_group": "Pnma", "share_of_atoms": 0.5, "formation_energy_eV_per_atom": -1.021, "structure_is_by_analogy": true}, {"formula": "Nb2As", "space_group": "Pnnm", "share_of_atoms": 0.3, "formation_energy_eV_per_atom": -0.64, "structure_is_by_analogy": true}, {"formula": "TiAs", "space_group": "P6_3/mmc", "share_of_atoms": 0.2, "formation_energy_eV_per_atom": -1.06, "structure_is_from": "the Materials Project"}], "energy_above_that_mixture_meV_per_atom": 83}, "notes_on_the_results": {"notes": ["Through its 6 As, Ti shares faces with 3 Ti, edges with 6 Ti and 4 Nb, and corners with 8 Ti (Ti–As–Ti 146°) and 4 Nb. Through its 4 As, Nb shares edges with 8 Ti, and corners with 8 Ti and 4 Nb (Nb–As–Nb 135°).", "No lower state came from starting with parallel or opposed spins."]}, "run_times": {"relaxation_and_ground_state": ["The learned potential PET-MAD, first guess at the structure, which DFT may not use (10 atoms): 15 s on 4 vCPUs (AMD EPYC).", "r²SCAN single point, 9 runs: from 11 s (10 atoms, 192 k-points, light settings) to 40 s (20 atoms, 96 k-points, spin-polarised, light settings) on 4 vCPUs (Intel Xeon), summing to 3.1 min.", "r²SCAN single point, 2 runs (20 atoms, 96 k-points, spin-polarised, light settings): 23 to 27 s each on 16 vCPUs (Intel Xeon).", "r²SCAN relaxation (10 atoms, 224 k-points, 5 steps): 23 s on 4 vCPUs (Intel Xeon).", "r²SCAN relaxation (10 atoms, 500 k-points, 4 steps): 15 s on 16 vCPUs (Intel Xeon).", "r²SCAN single point with band energies (10 atoms, 256 k-points, bands at 158 k-points): 14 s on 16 vCPUs (Intel Xeon).", "Together these used 36 vCPU-minutes."]}}